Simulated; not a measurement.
{"title": "Co-reactant's ligand exchange, on α-cristobalite SiO₂(101) with 4.9 single silanols per nm²: first WF₆ binds at O–H and loses F as HF; and in this step NH₃ replaces the grafted group's F with NH₂, releasing HF", "sort": "co-reactant's ligand exchange", "process": "Steps of this sort occur in a co-reactant's half-cycle of atomic layer deposition. These molecules and this surface are one of many combinations that were calculated for comparison, and need not be a working process.", "equation": "O–WF₅* + NH₃ → O–WF₄(NH₂)* + HF", "notation": "A star marks what is bound to the surface. The atoms before a grafted atom count the surface's hydrogens that its ligands have taken, and it may be bonded to more.", "surface": "α-cristobalite SiO₂(101) with 4.9 single silanols per nm², carrying the product of O–H* + WF₆ → O–WF₅* + HF. Its W atom is bonded to one O of the face's own", "molecules": ["WF₆, tungsten hexafluoride", "NH₃, ammonia", "HF, hydrogen fluoride"], "series": [{"series": "on several surfaces: first WF₆ binds at X–H and loses F as HF; and in this step NH₃ replaces the grafted group's F with NH₂, releasing HF", "what_changes": "the surface", "here": "α-cristobalite SiO₂(101) with 4.9 single silanols per nm²"}, {"series": "on α-cristobalite SiO₂(101) with 4.9 single silanols per nm²: first MF₆ binds at O–H and loses F as HF; and in this step NH₃ replaces the grafted group's F with NH₂, releasing HF", "what_changes": "the central atom M", "here": "W"}, {"series": "on α-cristobalite SiO₂(101) with 4.9 single silanols per nm²: first WL₆ binds at O–H and loses L as HL; and in this step NH₃ replaces the grafted group's L with NH₂, releasing HL", "what_changes": "the ligand L", "here": "F"}, {"series": "on α-cristobalite SiO₂(101) with 4.9 single silanols per nm²: first WF₆ binds at O–H and loses F as HF; and in this step HY replaces the grafted group's F with Y, releasing HF", "what_changes": "the molecule HY", "here": "NH₃"}], "method": {"slab": "The slab was cut from the bulk crystal, with two sheets of tetrahedra. Its lowest layers are held at the bulk's places, and their cut bonds are capped with H. Its top was annealed with the learned potential PET-MAD-S 1.6, and r²SCAN+rVV10 then chose among several forms. The cell has r²SCAN+rVV10's own lattice constants. For this record DFT relaxed all but the 40 held atoms of the slab's 117 (WSi₃₂H₁₅O₆₄F₅), in a periodic cell of 12.86 by 12.86 Å at 99° (1.63 nm²) that is 25 Å high.", "dft": "Plane-wave PAW DFT in our DFT code, with a cutoff of 570 eV (around which the plane waves fade out), the Γ point alone, Gaussian smearing of 0.01 eV and a dipole correction. Each gas is one molecule in a box, at the same cutoff. Structures were converged on r²SCAN+rVV10's own forces, to 0.03 eV/Å unless a doubt says otherwise, by our optimiser, in which a learned potential only chooses the next point. Each energy is then a single point with a search for lower electronic states, magnetic ones included. The values in HSE06-D3(BJ), rev-vdW-DF2, RPBE and ωB97M-V are such single points on r²SCAN+rVV10's structures, and not those methods' own minima or saddles. RPBE has no dispersion term, so can put a state that dispersion binds, as it does a large adsorbed molecule, far too high.", "search": "Paths were searched with the potential PET-MAD (PET-MAD-S 1.6, learned from r²SCAN without spin), with D3(BJ) added. From 8 choices of reacting atoms it relaxed 224 poses with the bonds half made, tried to climb from 32 of them to saddles, and drove the bonds from 20 other starts, and found 40 paths, repeats included. The choices were of these sorts: at the grafted W, with the molecule's hydrogen going straight to the F; at the grafted W, with the molecule's proton passed on by an OH bonded to one Si. A second learned potential made 169 further searches for saddles and relaxed 200 poses of the adsorbed gas. 5 of the lowest paths were then tried in DFT. The record gives one that runs downhill from the gas if there is one, and otherwise the lowest, preferring those without side reactions. Each saddle has a negative curvature in DFT, and was followed down on both sides. A lower path, or another reaction altogether, may exist. Any barrier between the gas and the path's start wasn't searched for in DFT.", "zero_point_terms": "They are harmonic, from the vibrations of 11 atoms at and around the reacting bonds, with all the others held. Each is for r²SCAN+rVV10's own states, and needn't suit a method whose value is between others.", "warnings": "The optimiser's points go through the program's interface for dynamics, which can warn of a trajectory's energy whenever the search jumps to an unrelated structure. A real change of electronic state at a given structure shows against its single point, and is then listed as a doubt."}, "known_errors": ["This sort of step missed our check against measurements. Against 4 measured apparent activation energies, of silanes with silica's OH and of water with Al–CH₃, with zero-point terms added, r²SCAN+rVV10 was off by 0.27 eV on average (31% of their mean size), and too low in 2. On the same structures the error was 0.26 eV (30%) in HSE06-D3(BJ), 0.28 eV (33%) in rev-vdW-DF2, 0.48 eV (56%) in RPBE. Of 5 differences over 0.3 eV between those cases, r²SCAN+rVV10 had the right sign in 3, and was off by 0.45 eV (55%) on average. One reference was measured in supercritical CO₂, and one is our slope through two measured rates. No barrier of a metal precursor, or on a nitride, was checked. As a rough test of energies, one molecule's ligand exchanges in r²SCAN+rVV10 released this share of a whole cycle's measured heat, which includes the film's condensation: 72% for Al₂O₃.", "In 97 random steps of this kind, searched with one potential, a second search with twice the tries found a path more than 0.1 eV lower, or one with no barrier, in 16, where barriers averaged 0.9 eV. Three slower ones hadn't ended, and neither search can find a mechanism that wasn't among its routes.", "On our structures, mostly of non-metals, VASP's single points repeated 133 of r²SCAN+rVV10's barriers to 0.008 eV on average (1% of their mean size), and 159 reaction energies to 0.012 eV (1%). A finer k-mesh moved such values by under 0.01 eV on average (under 1%), and by 0.17 eV at most.", "Energies are electronic ones, extrapolated to no smearing, with no zero-point, thermal or entropy terms and no spin–orbit coupling. They hold for this slab and coverage, and the slab's size wasn't varied for this case."], "doubts": ["Some of these results are doubtful; see the notes after them."], "reacting_bonds": {"site_and_mechanism": "at the grafted W, with the molecule's hydrogen going straight to the F", "bonds_to_form": ["H119–F115", "W112–N118"], "bonds_to_break": ["N118–H119"], "bonds_free_to_break_or_stay": ["W112–F115"]}, "outcome": "Two saddles were found on the path. The path's largest rise is from the adsorbed complex to the products apart.", "values": [{"quantity": "barrier", "definition": "The energy of saddle 2 less that of the adsorbed complex. It's the path's largest rise from a minimum to a later saddle. The path itself starts 0.48 eV above the latter, and no barrier between those two was calculated.", "eV": {"r²SCAN+rVV10": 1.15, "HSE06-D3(BJ)": 1.06, "rev-vdW-DF2": 0.95, "RPBE": 0.89, "ωB97M-V": 1.23}, "agreement": "The slab's 4 methods with dispersion span 0.28 eV, or 24% of r²SCAN+rVV10's value.", "zero_point_term_to_add_eV": {"r²SCAN+rVV10": -0.06}}, {"quantity": "saddle's energy from the gas", "definition": "The energy of saddle 2 less that of the reactants apart. It's negative where the saddle lies below the gas's level.", "eV": {"r²SCAN+rVV10": 0.3, "HSE06-D3(BJ)": 0.33, "rev-vdW-DF2": 0.29, "RPBE": 0.85, "ωB97M-V": 0.42}, "agreement": "The slab's 4 methods with dispersion agree on the sign, and span 0.13 eV, or 43% of r²SCAN+rVV10's value. RPBE, without dispersion, has the same sign as r²SCAN+rVV10.", "zero_point_term_to_add_eV": {"r²SCAN+rVV10": 0.11}}, {"quantity": "reverse barrier, out of an earlier well", "definition": "The energy of saddle 1 less that of intermediate 1. It's the largest such rise on the way back from the path's end. Intermediate 1 comes before the step's own change is complete, and from the path's end back to it the largest rise is only 0.16 eV in r²SCAN+rVV10.", "eV": {"r²SCAN+rVV10": 0.52, "HSE06-D3(BJ)": 0.48, "rev-vdW-DF2": 0.47, "RPBE": 0.29, "ωB97M-V": 0.51}, "agreement": "The slab's 4 methods with dispersion span 0.05 eV, or 10% of r²SCAN+rVV10's value.", "zero_point_term_to_add_eV": {"r²SCAN+rVV10": -0.09}}, {"quantity": "largest rise", "definition": "Each method's own largest rise from one state to a later one, between the reactants and the products, among the states that it calculated. In r²SCAN+rVV10 it's from the adsorbed complex to the products apart.", "eV": {"r²SCAN+rVV10": 1.36, "HSE06-D3(BJ)": 1.12, "rev-vdW-DF2": 1.12, "RPBE": 0.89, "ωB97M-V": 1.26}, "agreement": "The slab's 4 methods with dispersion span 0.24 eV, or 18% of r²SCAN+rVV10's value.", "zero_point_term_to_add_eV": {"r²SCAN+rVV10": -0.2}}, {"quantity": "adsorption energy", "definition": "The energy of the adsorbed complex less that of the reactants apart. It's negative where the gas binds, before it reacts. Only places near the reacting sites were searched.", "eV": {"r²SCAN+rVV10": -0.84, "HSE06-D3(BJ)": -0.73, "rev-vdW-DF2": -0.66, "RPBE": -0.04, "ωB97M-V": -0.81}, "agreement": "The slab's 4 methods with dispersion agree on the sign, and span 0.18 eV, or 21% of r²SCAN+rVV10's value. RPBE, without dispersion, has the same sign as r²SCAN+rVV10.", "zero_point_term_to_add_eV": {"r²SCAN+rVV10": 0.17}}, {"quantity": "reaction energy", "definition": "The energy of the products apart less that of the reactants apart. It's negative where the step releases energy. The surface after was relaxed from this path's end, and may not be in its lowest form.", "eV": {"r²SCAN+rVV10": 0.52, "HSE06-D3(BJ)": 0.39, "rev-vdW-DF2": 0.46, "RPBE": 0.65, "ωB97M-V": 0.45}, "agreement": "The slab's 4 methods with dispersion agree on the sign, and span 0.13 eV, or 25% of r²SCAN+rVV10's value. RPBE, without dispersion, has the same sign as r²SCAN+rVV10.", "zero_point_term_to_add_eV": {"r²SCAN+rVV10": -0.02}}, {"quantity": "reaction energy to the lowest product found", "definition": "The same equation's energy, to the lowest product of a separate search over sites and conformers, which a learned potential proposed and DFT relaxed. No path to that product was calculated. This case's series take this value. Its route or site, before it relaxed: at the grafted W, with the molecule's hydrogen going straight to the F. In it W112 is bonded to O105, F114, F113, F115, N118 and F117; N118 is bonded to H120, H121 and W112.", "eV": {"r²SCAN+rVV10": 0.34, "HSE06-D3(BJ)": 0.22, "rev-vdW-DF2": 0.31, "RPBE": 0.55, "ωB97M-V": 0.27}, "agreement": "The slab's 4 methods with dispersion agree on the sign, and span 0.12 eV, or 35% of r²SCAN+rVV10's value. RPBE, without dispersion, has the same sign as r²SCAN+rVV10."}, {"quantity": "reaction energy before anything leaves, with further reactions", "definition": "The energy of the path's end less that of the reactants apart. At the path's end the acid is a salt, with its proton on N118, 1.3 Å from the halide. It isn't that of the equation as written, since other bonds have changed too (in the path's end, F115–H119 parted).", "eV": null, "withheld_because": ["The path's end isn't the equation's product, since N118–H119 formed again as it relaxed."]}, {"quantity": "desorption energy of what leaves, with further reactions", "definition": "The energy of the products apart less that of the path's end. It includes the surface's relaxation afterwards, and no barrier to it was searched for. At the path's end the acid is a salt, with its proton on N118, 1.3 Å from the halide. It isn't that of the equation as written, since other bonds have changed too (in the path's end, F115–H119 parted).", "eV": null, "withheld_because": ["The path's end isn't the equation's product, since N118–H119 formed again as it relaxed."]}], "rate_constants": {"about": "log₁₀ of rates in s⁻¹ over one saddle at one site, by harmonic transition-state theory. Each takes its method's energies, and r²SCAN+rVV10's quantum vibrations of the atoms that the zero-point terms cover, with those under 50 cm⁻¹ raised to that. The spread is that of the methods with dispersion. It isn't the whole error, since tunnelling, other paths, anharmonic motion and the other atoms' entropy are left out. None is given where a barrier is too low for the theory, or from a molecule that the method binds by under 3kT. They haven't been checked against measurements, and aren't rates of growth or etching.", "tables": [{"of": "From the gas over saddle 2. It's for a free site and an ideal gas at 1 Torr, and holds while adsorbed molecules mostly desorb again. None is given where they would mostly fill the site. The products lie above this saddle, so the whole step can be far slower.", "rates": [{"celsius": 100, "log10_per_second": {"r²SCAN+rVV10": -4.1, "HSE06-D3(BJ)": -4.4, "rev-vdW-DF2": -4.0, "RPBE": -11.5, "ωB97M-V": -5.7}, "spread_in_decades": 1.7}, {"celsius": 200, "log10_per_second": {"r²SCAN+rVV10": -3.1, "HSE06-D3(BJ)": -3.3, "rev-vdW-DF2": -2.9, "RPBE": -8.9, "ωB97M-V": -4.3}, "spread_in_decades": 1.4}, {"celsius": 300, "log10_per_second": {"r²SCAN+rVV10": -2.4, "HSE06-D3(BJ)": -2.6, "rev-vdW-DF2": -2.3, "RPBE": -7.2, "ωB97M-V": -3.4}, "spread_in_decades": 1.1}, {"celsius": 400, "log10_per_second": {"r²SCAN+rVV10": -1.8, "HSE06-D3(BJ)": -2.0, "rev-vdW-DF2": -1.8, "RPBE": -5.9, "ωB97M-V": -2.7}, "spread_in_decades": 0.9}]}, {"of": "From the adsorbed complex over saddle 2. The molecule can desorb instead, so this doesn't rank gases by how readily they react. The products lie above this saddle, so the whole step can be far slower.", "rates": [{"celsius": 100, "log10_per_second": {"r²SCAN+rVV10": -2.2, "HSE06-D3(BJ)": -1.0, "rev-vdW-DF2": 0.4, "RPBE": null, "ωB97M-V": -3.3}, "spread_in_decades": 3.7}, {"celsius": 200, "log10_per_second": {"r²SCAN+rVV10": 1.0, "HSE06-D3(BJ)": 1.9, "rev-vdW-DF2": 3.0, "RPBE": null, "ωB97M-V": 0.1}, "spread_in_decades": 2.9}, {"celsius": 300, "log10_per_second": {"r²SCAN+rVV10": 3.0, "HSE06-D3(BJ)": 3.8, "rev-vdW-DF2": 4.7, "RPBE": null, "ωB97M-V": 2.2}, "spread_in_decades": 2.5}, {"celsius": 400, "log10_per_second": {"r²SCAN+rVV10": 4.4, "HSE06-D3(BJ)": 5.1, "rev-vdW-DF2": 5.9, "RPBE": null, "ωB97M-V": 3.8}, "spread_in_decades": 2.1}]}, {"of": "Backwards from intermediate 1 over saddle 1.", "rates": [{"celsius": 100, "log10_per_second": {"r²SCAN+rVV10": 7.6, "HSE06-D3(BJ)": 8.1, "rev-vdW-DF2": 8.3, "RPBE": 10.7, "ωB97M-V": 7.7}, "spread_in_decades": 0.7}, {"celsius": 200, "log10_per_second": {"r²SCAN+rVV10": 8.9, "HSE06-D3(BJ)": 9.4, "rev-vdW-DF2": 9.5, "RPBE": 11.4, "ωB97M-V": 9.0}, "spread_in_decades": 0.6}, {"celsius": 300, "log10_per_second": {"r²SCAN+rVV10": 9.9, "HSE06-D3(BJ)": 10.2, "rev-vdW-DF2": 10.3, "RPBE": 11.9, "ωB97M-V": 9.9}, "spread_in_decades": 0.4}, {"celsius": 400, "log10_per_second": {"r²SCAN+rVV10": 10.5, "HSE06-D3(BJ)": 10.8, "rev-vdW-DF2": 10.9, "RPBE": null, "ωB97M-V": 10.6}, "spread_in_decades": 0.4}]}]}, "notes": ["Where two minima follow each other on the path, the saddle between them wasn't located. They can differ in conformation or in bonding."], "states": {"about": "All of these are r²SCAN+rVV10's, unless a key names another method. An atom's number is its place in the cell, and a bonded neighbour is any atom within about 1.3 times the sum of the covalent radii, which at a saddle can be a mere contact. Energies count from the surface before the step, with any arriving gas far away. An imaginary wavenumber is from DFT's curvature along a direction that the optimiser's model gave, so its size is a lower limit. Stiff vibrations are the harmonic ones above 1300 cm⁻¹, of the atoms around the reacting bonds alone. A slab's gap and edges are those of the whole thin slab at its k-points, surface states and underside included, so they aren't the material's own. Where a molecule has no bound empty level, its LUMO is a state of its box. The dipole is the whole cell's, and is positive where its positive end is on top.", "in_order": [{"state": "the surface before the step", "is": "a minimum", "lengths_Å": {"W112–F115": 1.87}, "bonded_neighbours_Å": {"W112": "O105 1.83, F116 1.84, F114 1.84, F113 1.85, F117 1.86, F115 1.87", "F115": "W112 1.87"}, "bader_charges_e": {"W112": 3.46, "F115": -0.63}, "gap_eV": {"r²SCAN+rVV10": 3.39, "HSE06-D3(BJ)": 4.57}, "band_edges_from_the_vacuum_eV": {"r²SCAN+rVV10": {"highest_filled": -8.51, "lowest_empty": -5.12}, "HSE06-D3(BJ)": {"highest_filled": -9.4, "lowest_empty": -4.84}}, "dipole_e_Å": -0.3}, {"state": "the arriving gas", "is": "a molecule of NH₃", "lengths_Å": {"N118–H119": 1.01}, "stiff_vibrations_per_cm": [1669, 1671, 3476, 3592, 3593], "bonded_neighbours_Å": {"N118": "H120 1.01, H119 1.01, H121 1.01", "H119": "N118 1.01"}, "bader_charges_e": {"N118": -1.05, "H119": 0.35}, "homo_lumo_gap_eV": {"r²SCAN+rVV10": 6.23, "HSE06-D3(BJ)": 6.76}}, {"state": "the adsorbed complex", "is": "a minimum off the path, the lowest that was found with the gas whole, which may lie at another site", "energy_eV": -0.84, "lengths_Å": {"N118–H119": 1.02, "N118–W112": 2.26, "H119–O97": 2.0}, "stiff_vibrations_per_cm": [1319, 1647, 1656, 3375, 3515, 3570], "bonded_neighbours_Å": {"O97": "H101 0.97, Si73 1.62", "W112": "O105 1.85, F113 1.87, F115 1.87, F114 1.88, F117 1.89, F116 1.94, N118 2.26", "N118": "H120 1.01, H121 1.02, H119 1.02, W112 2.26", "H119": "N118 1.02"}, "bader_charges_e": {"O97": -1.48, "W112": 3.4, "N118": -1.1, "H119": 0.47, "sum over the atoms from the gas": 0.22}, "gap_eV": {"r²SCAN+rVV10": 3.97, "HSE06-D3(BJ)": 5.18}, "dipole_e_Å": -0.24}, {"state": "the path's start", "is": "a minimum", "energy_eV": -0.36, "lengths_Å": {"H119–F115": 2.84, "W112–N118": 3.71, "N118–H119": 1.01, "W112–F115": 1.86}}, {"state": "saddle 1", "is": "a saddle", "energy_eV": -0.23, "lengths_Å": {"H119–F115": 2.9, "W112–N118": 3.16, "N118–H119": 1.01, "W112–F115": 1.87}, "angles_deg": {"N118–H119–F115": 71, "W112–F115–H119": 91, "H119–N118–W112": 101, "F115–W112–N118": 60}, "imaginary_wavenumber_per_cm": 102, "stiff_vibrations_per_cm": [1658, 1661, 3454, 3568, 3583], "bonded_neighbours_Å": {"W112": "O105 1.83, F114 1.84, F116 1.84, F113 1.85, F115 1.87, F117 1.88", "F115": "W112 1.87", "N118": "H120 1.01, H119 1.01, H121 1.02", "H119": "N118 1.01"}, "bader_charges_e": {"W112": 3.45, "F115": -0.64, "N118": -1.07, "H119": 0.37}, "gap_eV": {"r²SCAN+rVV10": 2.67, "HSE06-D3(BJ)": 3.76}, "dipole_e_Å": -0.33}, {"state": "intermediate 1", "is": "a minimum", "energy_eV": -0.75, "lengths_Å": {"H119–F115": 2.79, "W112–N118": 2.29, "N118–H119": 1.02, "W112–F115": 1.94}, "stiff_vibrations_per_cm": [1632, 1651, 3436, 3545, 3565], "bonded_neighbours_Å": {"W112": "O105 1.85, F116 1.85, F113 1.86, F114 1.89, F117 1.90, F115 1.94, N118 2.29", "F115": "W112 1.94", "N118": "H120 1.02, H119 1.02, H121 1.02, W112 2.29", "H119": "N118 1.02"}, "bader_charges_e": {"W112": 3.39, "F115": -0.68, "N118": -1.09, "H119": 0.43}, "gap_eV": {"r²SCAN+rVV10": 3.83, "HSE06-D3(BJ)": 5.06}, "dipole_e_Å": -0.35}, {"state": "intermediate 2", "is": "a minimum", "energy_eV": -0.75, "lengths_Å": {"H119–F115": 2.31, "W112–N118": 2.29, "N118–H119": 1.02, "W112–F115": 1.94}}, {"state": "saddle 2", "is": "a saddle", "energy_eV": 0.3, "lengths_Å": {"H119–F115": 1.47, "W112–N118": 2.17, "N118–H119": 1.08, "W112–F115": 3.08}, "angles_deg": {"N118–H119–F115": 153, "W112–F115–H119": 56, "H119–N118–W112": 98, "F115–W112–N118": 53}, "imaginary_wavenumber_per_cm": 78, "stiff_vibrations_per_cm": [1607, 1629, 2535, 3480, 3573], "bonded_neighbours_Å": {"W112": "O105 1.80, F117 1.83, F116 1.84, F113 1.85, F114 1.86, N118 2.17", "F115": "none", "N118": "H120 1.01, H121 1.02, H119 1.08, W112 2.17", "H119": "N118 1.08"}, "bader_charges_e": {"W112": 3.36, "F115": -0.8, "N118": -1.21, "H119": 0.56}, "gap_eV": {"r²SCAN+rVV10": 2.58, "HSE06-D3(BJ)": 3.78}, "dipole_e_Å": 0.03}, {"state": "the path's end", "is": "a minimum", "lengths_Å": {"H119–F115": 1.32, "W112–N118": 2.13, "N118–H119": 1.14, "W112–F115": 3.61}, "stiff_vibrations_per_cm": [1434, 1579, 1612, 1793, 3471, 3556], "bonded_neighbours_Å": {"W112": "O105 1.81, F117 1.83, F116 1.84, F114 1.85, F113 1.86, N118 2.13", "F115": "none", "N118": "H120 1.01, H121 1.02, H119 1.14, W112 2.13", "H119": "N118 1.14"}, "bader_charges_e": {"W112": 3.37, "F115": -0.78, "N118": -1.23, "H119": 0.59}, "gap_eV": {"r²SCAN+rVV10": 2.3, "HSE06-D3(BJ)": 3.49}, "dipole_e_Å": 0.12}, {"state": "the surface after the step", "is": "a minimum", "lengths_Å": {"W112–N118": 1.94}, "stiff_vibrations_per_cm": [1556, 3514, 3616], "bonded_neighbours_Å": {"W112": "O105 1.84, F113 1.85, F114 1.85, F116 1.88, F117 1.90, N118 1.94", "N118": "H120 1.01, H121 1.01, W112 1.94"}, "bader_charges_e": {"W112": 3.33, "N118": -1.19}, "gap_eV": {"r²SCAN+rVV10": 3.65, "HSE06-D3(BJ)": 4.72}, "band_edges_from_the_vacuum_eV": {"r²SCAN+rVV10": {"highest_filled": -8.23, "lowest_empty": -4.58}, "HSE06-D3(BJ)": {"highest_filled": -9.01, "lowest_empty": -4.29}}, "dipole_e_Å": -0.35}, {"state": "the leaving gas", "is": "a molecule of HF", "lengths_Å": {"H119–F115": 0.92}, "stiff_vibrations_per_cm": [4094], "bonded_neighbours_Å": {"F115": "H119 0.92", "H119": "F115 0.92"}, "bader_charges_e": {"F115": -0.72, "H119": 0.72}, "homo_lumo_gap_eV": {"r²SCAN+rVV10": 9.74, "HSE06-D3(BJ)": 10.74}}]}, "structures": {"about": "Positions in Å of the reacting groups and the atoms that hold them, with the vacuum along +z. The slab is periodic in its plane, so two bonded atoms may be printed a cell apart. The minima and saddles are r²SCAN+rVV10's.", "the path's start": "O105 4.88 11.65 14.25; W112 4.48 11.21 15.97; F113 4.08 10.80 17.74; F114 5.66 12.47 16.63; F115 3.08 12.43 16.04; F116 5.78 9.90 16.02; F117 3.21 9.94 15.46; N118 4.62 14.77 14.95; H119 4.23 15.02 15.85; H120 5.63 14.82 15.07; H121 4.38 15.53 14.32", "saddle 1": "O105 4.89 11.71 14.25; W112 4.35 11.75 16.00; F113 3.78 12.11 17.73; F114 5.89 12.61 16.53; F115 2.92 12.88 15.54; F116 5.26 10.22 16.48; F117 3.00 10.45 15.79; N118 4.90 14.72 15.07; H119 4.58 15.23 15.88; H120 5.90 14.88 15.00; H121 4.47 15.16 14.26", "saddle 2": "O105 4.99 11.65 14.15; W112 4.95 11.56 15.95; F113 4.48 12.10 17.65; F114 6.69 12.13 16.25; F115 2.42 13.06 15.05; F116 5.77 9.94 16.25; F117 3.38 10.62 15.97; N118 4.71 13.70 15.71; H119 3.68 13.71 15.39; H120 4.83 14.21 16.59; H121 5.31 14.12 15.01", "the path's end": "O105 5.04 11.64 14.16; W112 5.40 11.45 15.92; F113 5.61 11.70 17.75; F114 7.00 12.35 15.73; F115 2.26 13.07 15.12; F116 6.25 9.83 15.94; F117 3.75 10.75 16.29; N118 4.49 13.38 16.09; H119 3.44 13.28 15.67; H120 4.45 13.72 17.04; H121 4.96 14.09 15.53"}, "notes_on_the_results": {"doubts": ["The path's start lies 0.48 eV above the adsorbed complex. No path up to it was converged, so a higher saddle may lie there. Or a much easier way may start from that complex.", "By the path's end, F115–H119 parted too. The equation doesn't show that, and the energies include it."]}, "run_times": ["search for the lowest product with the learned potential PET-MAD and D3(BJ), 2 runs (119 to 121 atoms): 381 to 907 s each on 16 vCPUs (AMD EPYC, Intel Xeon).", "first guesses at the step's saddles with the learned potential PET-MAD and D3(BJ), 2 runs (119 to 121 atoms): 265 to 464 s each on 16 vCPUs (AMD EPYC, Intel Xeon).", "relaxations with a learned potential, and not DFT, 3 runs (117 to 121 atoms): 25 to 53 s each on one shared H100.", "checks of the proposed structures with the learned potential PET-MAD and D3(BJ), 3 runs (119 to 121 atoms): 38 to 695 s each on 8 vCPUs (AMD EPYC).", "r²SCAN+rVV10 relaxation in our DFT code, with the learned potential PET-MAD choosing the steps, 15 runs (112 to 121 atoms): 35 to 193 s each on 16 vCPUs (AMD EPYC, Intel Xeon).", "r²SCAN+rVV10 single point in our DFT code, with a search for lower electronic states, 21 runs (112 to 121 atoms): 46 to 333 s each on 16 vCPUs (AMD EPYC, AMD EPYC 9755, AMD EPYC 9R45, Intel Xeon).", "r²SCAN+rVV10 relaxation of a molecule in our DFT code, with the learned potential PET-MAD choosing the steps, 3 runs (2 to 7 atoms): 14 to 32 s each on 8 vCPUs (AMD EPYC, Intel Xeon).", "r²SCAN+rVV10 single point of a molecule in our DFT code, with a search for lower electronic states, 3 runs (2 to 7 atoms): 12 to 32 s each on 8 vCPUs (AMD EPYC, Intel Xeon).", "search for the step's paths with the learned potential PET-MAD and D3(BJ) (121 atoms): 5,527 s on 16 vCPUs (AMD EPYC).", "searches for saddles and their ends with a learned potential, and not DFT, 3 runs (121 atoms): 37 to 474 s each on one shared H100.", "turning groups about their bonds, with no energies: 2 s on 4 vCPUs (AMD EPYC).", "r²SCAN+rVV10 search for saddles and their ends in our DFT code, with the learned potential PET-MAD choosing the steps (121 atoms): 2,478 s on 16 vCPUs (Intel Xeon).", "rev-vdW-DF2 single point in our DFT code, with a search for lower electronic states, 3 runs (117 to 121 atoms): 39 to 170 s each on 16 vCPUs (AMD EPYC, Intel Xeon).", "RPBE single point in our DFT code, with a search for lower electronic states, 3 runs (117 to 121 atoms): 28 to 45 s each on 16 vCPUs (AMD EPYC, Intel Xeon).", "HSE06-D3(BJ) single point in our DFT code, with a search for lower electronic states, 2 runs (119 to 121 atoms): 14 to 15 s each on one H100.", "ωB97M-V single point in our DFT code, with a search for lower electronic states, 2 runs (119 to 121 atoms): 27 to 29 s each on one H100.", "rev-vdW-DF2 single point of a molecule in our DFT code, with a search for lower electronic states, 2 runs (2 to 4 atoms): 17 to 20 s each on 8 vCPUs (AMD EPYC, Intel Xeon).", "RPBE single point of a molecule in our DFT code, with a search for lower electronic states, 2 runs (2 to 4 atoms): 10 to 12 s each on 8 vCPUs (AMD EPYC, Intel Xeon).", "HSE06-D3(BJ) single point of a molecule in our DFT code, with a search for lower electronic states, 2 runs (2 to 4 atoms): 19 s each on 8 vCPUs (AMD EPYC, Intel Xeon).", "ωB97M-V single point of a molecule in our DFT code, with a search for lower electronic states, 2 runs (2 to 4 atoms): 55 to 56 s each on 8 vCPUs (AMD EPYC, Intel Xeon).", "HSE06-D3(BJ) single point in our DFT code, with a search for lower electronic states (117 atoms): 12 s on one H200.", "ωB97M-V single point in our DFT code, with a search for lower electronic states (117 atoms): 25 s on one H200.", "rev-vdW-DF2 single points on 5 structures in our DFT code, with a search for lower electronic states (121 atoms): 336 s on 16 vCPUs (Intel Xeon).", "RPBE single points on 5 structures in our DFT code, with a search for lower electronic states (121 atoms): 149 s on 16 vCPUs (AMD EPYC).", "HSE06-D3(BJ) single points on 5 structures in our DFT code, with a search for lower electronic states (121 atoms): 70 s on one H100.", "ωB97M-V single points on 5 structures in our DFT code, with a search for lower electronic states (121 atoms): 147 s on one H100.", "r²SCAN+rVV10 force constants by finite differences in our DFT code, 7 runs (117 to 121 atoms): 445 to 1,423 s each on 16 vCPUs (AMD EPYC, Intel Xeon).", "r²SCAN+rVV10 force constants by finite differences in our DFT code, 2 runs (2 to 4 atoms): 49 to 80 s each on 8 vCPUs (AMD EPYC, Intel Xeon)."]}